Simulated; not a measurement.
{"step": "CH3N(C)CHC* → CH3NC* + CHC*", "face": "Ni(111)", "about": "Part of a network of reactions for the thermal atomic layer deposition of Ni on itself. The slab was cut from the crystal at rev-vdW-DF2's lattice (a = 3.497 Å), and is 6.1 Å thick, with its lowest 50% of atoms held. It's a magnet in rev-vdW-DF2, with up to 0.7 μB on an atom, and the learned potentials that proposed its structures take no spin. In rev-vdW-DF2's tests of this slab with Cl, CO and an adatom, a finer k-mesh than the energies' moved an energy of adsorption by up to 0.01 eV (0.8%), a wider cell (where the site was the same) by 0.007 eV (0.4%), and more held layers by 0.01 eV (0.6%), where the percentages are of those energies' mean size. r²SCAN+rVV10 makes the clean slab a stronger magnet than rev-vdW-DF2 does (0.81 μB an atom against 0.65), and can stand apart on it: counted from CH₄ and H₂, it puts a C atom 0.48 eV higher, against at most 0.13 on the pure metals without spin.", "method": "Plane-wave PAW DFT in our DFT code. rev-vdW-DF2 made the structures and vibrations, from starts that learned potentials proposed, and r²SCAN+rVV10, optB88-vdW and RPBE are single points on those structures. optB88-vdW is close kin to rev-vdW-DF2, so their agreement shows little, and RPBE has no dispersion, so it binds large fragments too weakly. A star marks what is adsorbed. Each fragment is alone in its cell on a clean face, where a film that grows is crowded and rough. Energies are electronic, with no zero-point energy unless they say so. The slab is Ni64, with its lowest 32 atoms held, in a cell of 0.85 nm² by 22.5 Å, with a dipole correction. Its k-mesh is 2×2 shifted for structures and 3×3 shifted for energies, which are extrapolated from a Gaussian smearing of 0.2 eV. Each energy had a search for lower electronic states. rev-vdW-DF2's also tested for a magnet, and the other methods have spin only where it found one. Wavenumbers are with the slab held still, so by the reduced mass the stretch of a bond to one of its atoms is too low, by up to about half where that atom is much the lighter. Reactants and products are each at their lowest found, and apart, from runs that aren't among those timed here. Atoms count as bonded within 1.22 times the sum of their covalent radii plus 0.1 Å, and hollows of different stacking aren't told apart.", "search": "The learned potential PET-MAD began 18 scans and 40 guesses with the bonds half made, and refined the lowest, which it also tried at 24 other places. Another learned potential climbed from 32 copies of the lowest tops. DFT tried 3 of the lowest paths, and a lower one may exist. Moves between sites and conformers are taken to be faster than the step. One calculator jumped between all these structures, which is the likely cause of any warning on its trajectory's energy.", "known_errors": ["Against 15 barriers of small molecules on Ru, Rh, Ir and NiAl, derived from measurements (three are those of functionals that match molecular beams, one of them RPBE), the mean absolute error was 0.41 eV (46% of the mean size) in rev-vdW-DF2, 0.50 (55%) in r²SCAN+rVV10, 0.35 (39%) in optB88-vdW and 0.16 (18%) in RPBE. On average rev-vdW-DF2 put the 7 from the gas 0.56 eV (77%) too low, the 5 splittings on the surface 0.29 eV (31%) too low and the 3 recombinations 0.28 eV (22%) too high. In rev-vdW-DF2, 29 differences between them of over 0.2 eV (0.87 on average) were 58% off, and 86% had the right sign. So rev-vdW-DF2 missed our pass mark (0.2 eV and 25%, with differences under 50% off and 85% right in sign). RPBE met it. Trends between faces are barely tested. No measured case had a halogen, a precursor or a large ligand, or was on Mo or a silicide.", "A random 162 steps were searched again on PET-MAD alone, about three times as hard and from another seed. In rev-vdW-DF2 its top was over 0.1 eV lower (about 14% of a typical barrier) in 24, and that much higher in 11. Only 10 of the lower ones were converged saddles that lead to the products, and those were at most 0.5 eV lower.", "As a test of the program alone, VASP made r²SCAN+rVV10 single points on the same structures for 1099 steps of smaller fragments without spin. Its barriers differed from our DFT code's by a mean 0.004 eV (0.6% of their mean size), and by at most 0.03."], "outcome": "The top is a saddle that was converged on DFT's forces, with a negative curvature along its mode. DFT relaxations from its two sides gave the structures before and after it. Those could stop at 0.05 eV/Å, so either may be a shelf and no true minimum.", "top_above_the_reactants_eV": {"rev-vdW-DF2": 1.16, "r²SCAN+rVV10": 1.04, "optB88-vdW": 1.12, "RPBE": 1.3, "range": "0.26 eV, 23% of their mean size (0.12 eV without RPBE)"}, "reaction_energy_eV": {"rev-vdW-DF2": 0.0, "r²SCAN+rVV10": -0.07, "optB88-vdW": -0.01, "RPBE": -0.06, "range": "0.07 eV, of values near zero (0.07 eV without RPBE)", "signs": "too near zero to tell"}, "rates": {"about": "By transition-state theory, at kT/h over the highest in free energy of the top and the two sides, with no tunnelling, diffusion or count of equivalent paths. Where two fragments meet, a constant is per site, and is to be multiplied by both coverages. The adsorbate's atoms vibrate harmonically on a rigid slab, with imaginary modes and those under 50 cm⁻¹ raised to that, which understates the entropy of what is loosely bound.", "°C": [200, 300, 400], "forward": {"rev-vdW-DF2_zero_point_change_to_the_top_eV": -0.12, "rev-vdW-DF2_prefactor_over_the_top_at_300_°C_per_s": "1.1e+13", "log10_rate_constant_per_s": {"rev-vdW-DF2": [1.8, 3.9, 5.3], "r²SCAN+rVV10": [3.1, 4.9, 6.2], "optB88-vdW": [2.2, 4.2, 5.6], "RPBE": [0.4, 2.7, 4.3], "range": [2.7, 2.2, 1.9], "range_without_RPBE": [1.3, 1.0, 0.9]}}, "backward": {"rev-vdW-DF2_zero_point_change_to_the_top_eV": 0.01, "rev-vdW-DF2_prefactor_over_the_top_at_300_°C_per_s": "4.3e+11", "log10_rate_constant_per_s": {"rev-vdW-DF2": [-0.8, 1.4, 2.9], "r²SCAN+rVV10": [-0.3, 1.8, 3.2], "optB88-vdW": [-0.6, 1.5, 3.0], "RPBE": [-2.9, -0.4, 1.4], "range": [2.6, 2.2, 1.8], "range_without_RPBE": [0.5, 0.4, 0.3]}}}, "in_rev-vdW-DF2": {"apart": {"CH3N(C)CHC*": "C to 3 Ni (×2)", "CHC*": "C to 3 Ni (×2)", "CH3NC*": "C to 3 Ni"}, "along_the_path": {"before": {"eV_against_the_top_on_the_structures_mesh": -0.69, "parting_C2–N4_Å": 1.45, "bonded": "C to 3 Ni (×2); C to 1 Ni"}, "top": {"eV_against_the_top_on_the_structures_mesh": 0.0, "parting_C2–N4_Å": 2.05, "bonded": "C to 3 Ni (×2); C to 1 Ni"}, "after": {"eV_against_the_top_on_the_structures_mesh": -1.15, "parting_C2–N4_Å": 4.32, "bonded": "C to 3 Ni (×3)"}}, "at_the_top": {"bonds_to_the_slab_Å": {"C1–Ni(s)": [1.85, 1.92, 1.97], "C2–Ni(s)": [1.97], "C5–Ni(s)": [1.86, 1.88, 1.95]}, "own_bonds_Å": {"C1–C2": 1.34, "C2–H3": 1.09, "N4–C5": 1.28, "N4–C6": 1.45, "C6–H7": 1.1, "C6–H8": 1.1, "C6–H9": 1.1}, "bader_charge_e": -0.81, "bader_charges_e": {"C1": -0.4, "C2": -0.14, "H3": 0.12, "N4": -1.1, "C5": 0.24, "C6": 0.35, "H7": 0.03, "H8": 0.04, "H9": 0.04}, "work_function_eV": {"clean": 5.33, "with_it": 4.36}, "d_band_centre_of_the_bonded_atoms_when_clean_eV": -1.46, "moment_of_the_cell_μB": {"clean": 41.45, "with_it": 39.35}, "largest_move_of_a_slab_atom_Å": 0.16, "wavenumbers_cm-1": "388i 78 128 144 187 246 275 330 397 418 431 476 541 697 848 937 1076 1095 1340 1369 1420 1428 1503 2925 2993 3011 3158", "structure_Å": "C1 0.00 0.00 1.27; C2 -1.02 0.54 1.95; H3 -1.23 1.16 2.81; N4 -2.64 -0.70 2.18; C5 -3.53 -0.53 1.27; C6 -2.60 -1.66 3.26; H7 -2.86 -1.17 4.21; H8 -1.58 -2.06 3.34; H9 -3.30 -2.49 3.07; Ni(s) 0.14 -1.38 0.05; Ni(s) -1.21 0.93 0.03; Ni(s) 1.32 0.81 0.14; Ni(s) -2.33 -1.38 -0.02; Ni(s) -3.65 0.87 0.04; Ni(s) -4.83 -1.31 0.15"}}, "run_times": ["a search for a fragment's poses with the learned potential PET-MAD (73 atoms): 484 s on 16 vCPUs (AMD EPYC).", "a search for a step's saddles with the learned potential PET-MAD (73 atoms): 1,081 s on 16 vCPUs (Intel Xeon).", "rev-vdW-DF2 search for a saddle and its ends in our DFT code, with the learned potential PET-MAD choosing the steps (73 atoms): 1,694 s on 16 vCPUs (AMD EPYC).", "rev-vdW-DF2 relaxation of a slab in our DFT code (64 atoms): 78 s on 16 vCPUs (AMD EPYC).", "rev-vdW-DF2 single point on a slab in our DFT code, with a search for lower electronic states, 3 runs (64 to 73 atoms): 145 to 252 s each on 16 vCPUs (AMD EPYC, Intel Xeon).", "r²SCAN+rVV10 single point on a slab in our DFT code, with a search for lower electronic states, 2 runs (64 to 73 atoms): 349 to 550 s each on 16 vCPUs (AMD EPYC, Intel Xeon).", "optB88-vdW single point on a slab in our DFT code, with a search for lower electronic states, 2 runs (64 to 73 atoms): 158 to 375 s each on 16 vCPUs (AMD EPYC, Intel Xeon).", "RPBE single point on a slab in our DFT code, with a search for lower electronic states, 2 runs (64 to 73 atoms): 147 to 316 s each on 16 vCPUs (AMD EPYC, Intel Xeon).", "searches for saddles and their ends with a learned potential, and not DFT (73 atoms): 21 s on one shared H100.", "rev-vdW-DF2 force constants of an adsorbate by finite differences in our DFT code, 2 runs (73 atoms): 424 to 1,164 s each on 16 vCPUs (AMD EPYC, Intel Xeon)."]}